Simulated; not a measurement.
{"formula": "Zr8Zn", "space_group": "I4/mmm", "property": "electric field gradients and quadrupole couplings", "method": {"name": "r²SCAN", "program": "dft", "known_error": "In our tests on 74 crystals, 83 quadrupole couplings of various elements lay typically 10% from the measured ones, and within 25% four times in five, though small ones can be far off."}, "notes": ["The gradients are for atoms at rest. Vzz is the tensor's principal value of largest size. A coupling is the size of eQVzz/h, for the isotope's tabulated quadrupole moment Q (Stone, IAEA, INDC(NDS)-0833, 2021). A site's number counts its element's sites in the structure's order."], "caution": "Some of these results are doubtful; see the notes after them.", "structure": {"cell": {"a": 9.632, "c": 4.306}, "sites": [["Zr", "8h", 0.3366, 0.3366, 0], ["Zr", "8i", 0.3318, 0, 0], ["Zn", "2a", 0, 0, 0]], "relaxed_in": "r²SCAN", "starting_structure": "a calculated one from the Alexandria database"}, "values": {"sites": {"Zr1": {"Vzz_1e21_V_per_m2": -2.69, "asymmetry": 0.94, "isotope": "91Zr", "quadrupole_coupling_size_MHz": 11.4, "highest_NQR_line_MHz": 3.06}, "Zr2": {"Vzz_1e21_V_per_m2": -1.63, "asymmetry": 0.63, "isotope": "91Zr", "quadrupole_coupling_size_MHz": 6.94, "highest_NQR_line_MHz": 1.95}, "Zn": {"Vzz_1e21_V_per_m2": -1.02, "asymmetry": 0.0, "Vzz_axis": "along c", "isotope": "67Zn", "quadrupole_coupling_size_MHz": 3.01, "highest_NQR_line_MHz": 0.902}}}, "ground_state": {"method": "r²SCAN", "program": "dft", "energy_above_hull_meV_per_atom": 72, "magnetic_order": "none"}, "notes_on_the_results": {"notes": ["At Zr1 and Zr2, a coarser mesh of k-points may change the gradient by up to a quarter, or by 0.04 × 10²¹ V/m² where it is small.", "Where the asymmetry is near 1, Vzz's sign and axis say little."]}, "run_times": {"this_property": ["r²SCAN single point with electric field gradients (9 atoms, 2,187 k-points): 16 s on 16 vCPUs (AMD EPYC).", "r²SCAN single point with electric field gradients (9 atoms, 1,029 k-points): 24 s on 4 vCPUs (AMD EPYC).", "Together these used 5.9 vCPU-minutes."]}}